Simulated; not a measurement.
{"formula": "Zr2CoAg", "space_group": "P4/mmm", "property": "plasma frequency and Fermi velocity", "method": {"name": "r²SCAN", "program": "The DFT code and BoltzTraP2 26.3.1", "known_error": "In our tests on 28 metals, its plasma frequencies missed the measured ones by 13% in the median and were mostly too high, most of all in the magnets Fe and FeSn, at 1.7 and 2.6 times the measured."}, "notes": ["BoltzTraP2 interpolated the bands from 1694 irreducible k-points. The sums over the Fermi surface are at 300 K, without spin–orbit coupling. The plasma frequency is Drude's, unscreened. All electrons are taken to have one mean free path λ, which isn't calculated. Correlations that make electrons heavier are left out.", "These are the figures of the magnetic order that is given, and can change much with that order.", "The remaining notes are on the crystal's structure and ground state.", "r²SCAN puts the magnetic metals Cr, Fe and Co too low in energy beside many of their compounds, so one that has been made can seem unstable, most of all where that element is among its competing phases.", "r²SCAN can give a metal moments that are too large, or that the real one lacks, and can choose the wrong order."], "caution": "The crystal's structure or ground state is in some doubt; see the notes after the results.", "values": {"plasma_frequency_eV": 3.92, "rms_fermi_velocity_1e5_m_per_s": 3.85, "resistivity_times_mean_free_path_1e-16_ohm_m2": 13.3, "lowest_plasma_frequency_eV": 2.25, "highest_plasma_frequency_eV": 4.52, "resistivity_times_mean_free_path_along_best_axis_1e-16_ohm_m2": 9.95, "resistivity_times_mean_free_path_along_worst_axis_1e-16_ohm_m2": 41.4}, "structure": {"cell": {"a": 3.175, "c": 7.262}, "sites": [["Zr", "2g", 0, 0, 0.2224], ["Co", "1c", 0.5, 0.5, 0], ["Ag", "1d", 0.5, 0.5, 0.5]], "relaxed_in": "r²SCAN", "starting_structure": "a calculated one from the Alexandria database"}, "ground_state": {"method": "r²SCAN", "program": "dft", "energy_above_hull_meV_per_atom": 80, "magnetic_order": "antiferromagnetic", "kind_of_order_is_decided_in_this_method": false}, "notes_on_the_results": {"notes": ["The plasma frequency is 4.52 eV in the ab plane and 2.25 along c, with a root mean square of 3.92. On their own k-mesh, these sums have 0.72 states per eV and atom at the Fermi level.", "The resistivity times λ is 9.95 × 10⁻¹⁶ Ω m² in the ab plane and 41.4 along c, with a harmonic mean of 13.3.", "The remaining notes are on the crystal's structure and ground state.", "The crystal's relaxation began in space group P2/m with 4 atoms in the primitive cell, and ended within 0.03 Å of the higher symmetry of space group P4/mmm.", "The magnetic order is undecided, since the lowest states are too close to rank with confidence."]}, "run_times": {"this_property": ["r²SCAN single point with band energies, 9 runs (8 atoms, 1,440 k-points, spin-polarised): from 23 s to 78 s (both of those: bands at 320 k-points) on 16 vCPUs, summing to 6.8 min.", "BoltzTraP2, band interpolation and Boltzmann transport, 4 runs (8 atoms, 14 bands): from 8 s (108 irreducible k-points) to 35 s (1,694 irreducible k-points) on 4 vCPUs (AMD EPYC), summing to 65 s.", "Together these used 1.9 vCPU-hours."]}}